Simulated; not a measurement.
{"material": "amorphous SiO₂/largely crystalline HfO₂ with an oxide layer of 50% B and 50% Zr", "family": "dipole layers between amorphous silica and largely crystalline hafnia", "design": {"dopant": "B", "codopant": "Zr", "share": 50}, "added_cations_1e14_per_cm2": {"B": 3.63, "Zr": 3.63}, "method": "Learned potentials made this structure. NEP89 quenched the two films, and PET-MAD relaxed them, and then, with every mass set to 25 u, melted the middle of the stack at 5000 K, held it at 3200 K for 4.5 ps, cooled it to 1400 K in 9 ps and then to 100 K, and relaxed it. r²SCAN at 500 eV (PAW, Γ point, dipole correction) then relaxed it for up to 12 steps, towards 0.12 eV/Å. Atoms tagged 0 stayed where the potentials put them, and those tagged 2 moved as one body. The undoped stacks' and crystalline oxides' values were calculated beforehand in the DFT code, with the same PAW files. A threshold shift is the vacuum step of a blank, which is the same stack with a layer of HfO₂, less this stack's.", "check_against_measurements": "This method missed its check: for six elements, differences between mean shifts were 0.32 V off, where 0.25 was allowed and predicting no change gives 0.44. That supports a large change's direction, and not its size. The other quantities are unchecked. No measured shift was compared for B. No measured shift was compared for Zr.", "limits": "There is no silicon channel, gate metal or fixed charge, and the layer was put at the interface by hand. The potentials have no explicit long-range electrostatics. PET-MAD's energies favour large dipoles more than r²SCAN's do, so it probably exaggerates differences between layers. The slab's free faces can set its gap. The melt's height is fixed by an assumed volume for each oxide, which the added thickness mostly repeats.", "note": "This is one small glass. Its step scatters from glass to glass by 0.6 to 1.2 V, depending on the layer, so only the mean of many is a prediction. A state's shares are as the DFT code divides it among the atoms, and another division would give other shares.", "zero_of_the_shifts": "The blank only adds HfO₂ to HfO₂, which should shift nothing, yet its vacuum step lies 0.26 ± 0.05 V from that of the stack with no layer, for an unknown cause. So the zero of these shifts is unsure by about that much, and those from the blank were mostly more negative than the measured ones. This layer's mean shift is negative from the blank and positive from the stack with no layer, so the calculation doesn't show which way it moves a threshold.", "threshold_shift_of_all_cells_V": {"mean": -0.126, "standard_error": 0.064, "cells": 127, "mean_from_the_stack_with_no_layer": 0.138}, "r2SCAN": {"vacuum_step_hafnia_less_silica_eV": -1.474, "slab_gap_eV": 4.443, "highest_filled_state_shares": {"O": 0.94, "Si": 0.0, "Hf": 0.04, "Zr": 0.0, "B": 0.01}, "lowest_empty_state_shares": {"O": 0.33, "Si": 0.0, "Hf": 0.11, "Zr": 0.53, "B": 0.02}, "threshold_shift_V": 0.079, "largest_force_left_eV_per_angstrom": 0.071, "dopants": {"B": {"effective_coordination_number": 2.94, "oxygen_bond_angstrom": 1.371, "share_of_its_oxygens_on_Si": 0.18, "share_of_its_oxygens_on_Hf": 0.64}, "Zr": {"effective_coordination_number": 4.75, "oxygen_bond_angstrom": 2.058, "share_of_its_oxygens_on_Si": 0.26, "share_of_its_oxygens_on_Hf": 0.68}}, "Si_O_Si_bridges": 44, "oxygens_on_one_Si": 8, "O_O_bonds": 0}, "structure_from_the_learned_potentials": {"cell_angstrom": [10.5, 10.5, 29.0], "elements": "O O Si O Si O O O O O Si Si O O O O O O O Si O O Si O O O O O Si O O O O Si O Si O Si O O Si O O O Si O O O Si O Si Si Si Si Si O O O O O O O O O Si Si Si Si O Si O Si O O O Hf O O O O O O O Hf Hf O O O O O Hf Hf O O O O O O Hf Hf O O Hf O Hf O O Hf Hf O Hf Hf O O Hf O Hf O O Hf O O O O O O Hf O Hf O O Hf O O O Hf O Hf Hf O O Hf Hf O O O O O O Zr Zr O O Zr B B O O O O Zr O O B B O", "tags": "1110110010000111110001001100101010111010100110110100000000110000011111112122121211122221112122111121111112211221122212222121222211221112112221121111111111111111111111", "positions_angstrom": [[1.039, 5.109, 11.72], [10.254, 4.586, 9.533], [1.247, 0.654, 9.309], [2.556, 7.418, 8.719], [0.735, 6.158, 15.37], [6.998, 1.38, 12.924], [2.048, 0.667, 7.892], [3.734, 3.728, 5.958], [1.26, 9.608, 9.824], [0.396, 8.59, 7.674], [4.088, 7.032, 8.368], [5.14, 9.681, 6.839], [4.251, 5.845, 7.281], [2.973, 1.103, 13.308], [4.204, 0.379, 11.134], [7.669, 3.89, 12.457], [0.369, 7.156, 10.008], [9.956, 6.587, 14.425], [7.866, 5.01, 7.569], [4.957, 4.532, 6.643], [5.914, 10.472, 8.041], [8.237, 10.445, 9.342], [1.022, 4.642, 8.532], [4.654, 8.32, 7.579], [5.907, 9.523, 12.663], [6.148, 9.111, 10.158], [7.579, 8.41, 7.87], [7.849, 2.363, 8.309], [8.202, 2.361, 12.395], [9.134, 9.117, 5.797], [9.459, 1.985, 13.331], [1.551, 3.405, 7.62], [7.147, 4.338, 9.929], [1.189, 8.236, 9.022], [4.444, 1.229, 15.902], [10.392, 5.753, 10.705], [4.253, 8.087, 11.517], [7.139, 3.821, 8.389], [3.644, 5.603, 11.727], [9.204, 5.132, 5.426], [2.52, 4.58, 11.175], [6.347, 9.361, 5.764], [3.873, 10.435, 6.166], [2.324, 4.772, 9.549], [5.058, 9.49, 11.309], [7.524, 7.031, 5.683], [6.254, 6.056, 11.718], [10.318, 1.362, 9.001], [2.306, 0.413, 6.308], [1.85, 1.355, 10.628], [7.704, 5.474, 6.021], [7.001, 9.549, 8.864], [0.225, 5.644, 5.814], [2.143, 3.384, 6.078], [7.676, 8.526, 6.244], [5.615, 3.677, 7.86], [6.231, 4.824, 5.614], [2.024, 1.841, 5.575], [4.96, 6.53, 9.594], [8.569, 2.03, 10.86], [0.423, 7.21, 5.358], [0.58, 5.734, 7.408], [1.295, 9.807, 5.642], [1.266, 4.502, 5.249], [0.193, 8.676, 6.083], [4.804, 6.578, 11.197], [7.485, 5.064, 11.332], [8.748, 1.473, 9.364], [8.898, 5.9, 11.319], [6.895, 10.388, 13.523], [3.15, 3.133, 11.644], [3.055, 1.473, 11.727], [9.184, 6.952, 21.916], [0.481, 5.495, 20.127], [7.434, 9.705, 23.69], [5.687, 8.416, 23.31], [2.716, 0.139, 17.543], [2.188, 4.432, 21.726], [2.519, 8.0, 18.73], [3.938, 2.022, 23.748], [0.362, 0.448, 20.136], [5.816, 0.461, 18.109], [7.486, 7.196, 16.532], [9.19, 3.173, 23.314], [0.436, 0.588, 22.216], [5.692, 4.424, 21.729], [0.44, 2.022, 23.743], [7.503, 0.467, 20.065], [0.623, 7.112, 16.643], [3.874, 0.177, 19.91], [9.185, 8.417, 23.308], [9.313, 9.531, 19.686], [3.931, 9.706, 23.684], [7.435, 7.264, 23.736], [2.2, 5.499, 18.158], [1.024, 9.963, 13.946], [4.084, 2.993, 19.653], [7.45, 3.092, 19.723], [7.436, 5.833, 22.21], [7.528, 1.639, 18.307], [0.4, 9.749, 17.836], [2.166, 6.613, 14.682], [5.823, 9.66, 19.656], [9.08, 2.822, 17.672], [1.898, 9.824, 19.363], [3.933, 7.266, 23.736], [3.936, 4.462, 23.682], [2.284, 4.101, 19.548], [9.996, 0.418, 14.428], [0.432, 9.707, 23.68], [3.934, 5.835, 22.21], [7.498, 6.969, 18.611], [9.2, 8.004, 18.32], [7.44, 2.02, 23.751], [3.937, 0.588, 22.222], [0.438, 4.463, 23.677], [5.736, 4.264, 19.564], [5.69, 9.675, 21.731], [2.187, 6.955, 21.912], [5.69, 3.17, 23.316], [2.189, 1.702, 21.928], [9.176, 5.586, 18.28], [5.686, 6.948, 21.92], [0.529, 3.18, 19.155], [2.184, 9.678, 21.726], [9.188, 4.427, 21.726], [2.189, 3.174, 23.312], [5.689, 1.699, 21.935], [3.893, 6.704, 18.258], [7.323, 5.6, 20.11], [9.187, 1.703, 21.93], [7.438, 0.585, 22.223], [4.06, 5.597, 20.002], [0.765, 1.392, 15.718], [5.831, 3.039, 17.707], [2.185, 8.418, 23.305], [6.766, 1.894, 15.975], [3.993, 1.508, 18.088], [0.435, 5.837, 22.204], [7.441, 4.461, 23.684], [9.18, 9.678, 21.73], [9.278, 4.141, 19.563], [0.477, 6.934, 18.613], [0.436, 7.267, 23.732], [0.46, 8.366, 20.064], [4.081, 6.802, 16.086], [9.442, 9.514, 15.892], [0.642, 4.57, 15.768], [8.728, 0.053, 17.869], [0.578, 3.008, 16.974], [8.521, 7.819, 14.86], [3.191, 8.783, 15.148], [6.124, 4.154, 15.541], [5.993, 6.134, 15.692], [9.741, 9.865, 17.191], [6.205, 3.13, 16.375], [5.792, 5.612, 17.912], [8.363, 9.666, 13.652], [2.502, 2.882, 17.653], [6.877, 6.961, 14.16], [2.562, 0.171, 15.083], [5.415, 8.046, 18.582], [6.213, 10.355, 15.008], [3.08, 7.446, 15.262], [5.75, 0.958, 15.649], [7.471, 8.459, 19.978]]}, "structure_after_r2SCAN": {"cell_angstrom": [10.5, 10.5, 29.0], "elements": "O O Si O Si O O O O O Si Si O O O O O O O Si O O Si O O O O O Si O O O O Si O Si O Si O O Si O O O Si O O O Si O Si Si Si Si Si O O O O O O O O O Si Si Si Si O Si O Si O O O Hf O O O O O O O Hf Hf O O O O O Hf Hf O O O O O O Hf Hf O O Hf O Hf O O Hf Hf O Hf Hf O O Hf O Hf O O Hf O O O O O O Hf O Hf O O Hf O O O Hf O Hf Hf O O Hf Hf O O O O O O Zr Zr O O Zr B B O O O O Zr O O B B O", "tags": "1110110010000111110001001100101010111010100110110100000000110000011111112122121211122221112122111121111112211221122212222121222211221112112221121111111111111111111111", "positions_angstrom": [[1.041, 5.149, 11.694], [10.264, 4.58, 9.539], [1.283, 0.66, 9.327], [2.556, 7.418, 8.719], [0.848, 6.633, 15.195], [7.028, 1.585, 12.871], [2.048, 0.667, 7.892], [3.734, 3.728, 5.958], [1.278, 9.612, 9.828], [0.396, 8.59, 7.674], [4.088, 7.032, 8.368], [5.14, 9.681, 6.839], [4.251, 5.845, 7.281], [3.146, 1.381, 13.287], [4.33, 0.488, 11.156], [7.63, 4.048, 12.414], [0.364, 7.174, 9.99], [10.223, 6.977, 14.065], [7.866, 5.01, 7.569], [4.957, 4.532, 6.643], [5.914, 10.472, 8.041], [8.244, 10.464, 9.316], [1.022, 4.642, 8.532], [4.654, 8.32, 7.579], [6.017, 9.686, 12.751], [6.206, 9.162, 10.212], [7.579, 8.41, 7.87], [7.849, 2.363, 8.309], [8.212, 2.555, 12.321], [9.134, 9.117, 5.797], [9.516, 2.344, 13.233], [1.551, 3.405, 7.62], [7.098, 4.413, 9.907], [1.189, 8.236, 9.022], [4.598, 1.813, 15.862], [10.384, 5.78, 10.684], [4.332, 8.214, 11.622], [7.139, 3.821, 8.389], [3.603, 5.753, 11.702], [9.204, 5.132, 5.426], [2.533, 4.682, 11.134], [6.347, 9.361, 5.764], [3.873, 10.435, 6.166], [2.331, 4.844, 9.513], [5.168, 9.597, 11.389], [7.524, 7.031, 5.683], [6.246, 6.179, 11.746], [10.347, 1.369, 9.048], [2.306, 0.413, 6.308], [1.955, 1.366, 10.615], [7.704, 5.474, 6.021], [7.001, 9.549, 8.864], [0.225, 5.644, 5.814], [2.143, 3.384, 6.078], [7.676, 8.526, 6.244], [5.615, 3.677, 7.86], [6.231, 4.824, 5.614], [2.024, 1.841, 5.575], [4.964, 6.625, 9.621], [8.567, 2.121, 10.816], [0.423, 7.21, 5.358], [0.58, 5.734, 7.408], [1.295, 9.807, 5.642], [1.266, 4.502, 5.249], [0.193, 8.676, 6.083], [4.803, 6.703, 11.22], [7.454, 5.188, 11.282], [8.763, 1.485, 9.358], [8.88, 5.983, 11.235], [6.984, 10.637, 13.565], [3.222, 3.251, 11.522], [3.178, 1.601, 11.676], [9.366, 7.666, 21.839], [0.683, 6.237, 20.015], [7.616, 10.419, 23.612], [5.868, 9.13, 23.233], [2.838, 0.871, 17.515], [2.37, 5.146, 21.649], [2.688, 8.682, 18.556], [4.12, 2.736, 23.671], [0.551, 1.111, 20.027], [6.012, 1.12, 18.055], [7.696, 7.741, 16.495], [9.372, 3.888, 23.237], [0.617, 1.302, 22.138], [5.874, 5.138, 21.652], [0.622, 2.736, 23.666], [7.687, 1.151, 19.993], [0.318, 7.636, 16.364], [4.059, 0.867, 19.841], [9.366, 9.131, 23.231], [9.484, 10.189, 19.646], [4.113, 10.421, 23.607], [7.617, 7.979, 23.659], [2.335, 6.227, 17.99], [1.128, 10.417, 14.016], [4.255, 3.702, 19.576], [7.622, 3.771, 19.642], [7.618, 6.547, 22.132], [7.73, 2.298, 18.245], [0.648, 10.203, 17.706], [2.344, 7.13, 14.761], [5.998, 10.338, 19.591], [9.245, 3.531, 17.607], [2.086, 10.477, 19.303], [4.115, 7.981, 23.658], [4.118, 5.176, 23.604], [2.446, 4.846, 19.435], [10.1, 0.9, 14.424], [0.613, 10.422, 23.603], [4.116, 6.55, 22.132], [7.633, 7.648, 18.556], [9.32, 8.708, 18.255], [7.622, 2.734, 23.674], [4.118, 1.302, 22.145], [0.619, 5.177, 23.6], [5.913, 4.933, 19.487], [5.872, 10.389, 21.654], [2.368, 7.669, 21.835], [5.872, 3.885, 23.239], [2.37, 2.417, 21.85], [9.337, 6.29, 18.237], [5.867, 7.663, 21.842], [0.697, 3.882, 19.102], [2.365, 10.392, 21.649], [9.37, 5.142, 21.649], [2.371, 3.888, 23.235], [5.871, 2.414, 21.857], [4.084, 7.374, 18.149], [7.498, 6.28, 20.045], [9.368, 2.417, 21.853], [7.619, 1.3, 22.146], [4.202, 6.298, 19.903], [0.858, 1.939, 15.685], [6.021, 3.66, 17.612], [2.367, 9.133, 23.228], [6.922, 2.428, 15.889], [4.174, 2.203, 18.032], [0.617, 6.552, 22.127], [7.622, 5.175, 23.607], [9.362, 10.392, 21.652], [9.446, 4.846, 19.494], [0.63, 7.65, 18.444], [0.618, 7.981, 23.654], [0.636, 9.014, 19.978], [4.338, 7.377, 15.996], [9.507, 10.102, 15.914], [0.813, 5.077, 15.675], [9.073, 0.798, 17.863], [0.735, 3.568, 16.928], [8.941, 8.237, 14.9], [3.287, 9.325, 15.244], [6.382, 4.722, 15.454], [6.259, 6.696, 15.587], [9.946, 10.444, 17.164], [6.404, 3.689, 16.276], [5.964, 6.256, 17.86], [8.5, 10.03, 13.699], [2.669, 3.58, 17.612], [7.293, 7.401, 14.116], [2.664, 0.693, 15.125], [5.579, 8.72, 18.523], [6.302, 10.816, 15.041], [3.264, 7.984, 15.278], [5.895, 1.485, 15.606], [7.628, 9.142, 19.934]]}, "run_times": ["melt and quench of 2 cells with the learned potential PET-MAD, 64 runs (166 atoms): 2,030 to 6,661 s each on 4 vCPUs (AMD EPYC, Intel Xeon).", "r²SCAN relaxation, 127 runs (166 atoms): 93 to 760 s each on 16 vCPUs (AMD EPYC, Intel Xeon).", "HSE06 single point, 4 runs (166 atoms): 392 to 608 s each on 16 vCPUs (AMD EPYC)."]}